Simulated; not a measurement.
{"formula": "NdBi2O4Br", "space_group": "P4/mmm", "property": "point defect", "of": {"defect": "Pb on Bi's site"}, "method": {"name": "r²SCAN supercell at one k-point, searched from several starting structures in PBEsol, relaxed in VASP, given its energies by single points in our DFT code, corrected for its size, and set against HSE06's band edges", "program": "VASP 6.6.1 for the supercells' structures, with our DFT code for their energies, our DFT code for the band edges and the permittivity, and pydefect 0.10.1 for the correction", "known_error": "Twenty-four acceptors' levels were 0.26 eV from measured ones on average, and mostly too deep, and localised holes were up to 0.8 eV too deep; formation energies were 0.5 eV off for Schottky and Frenkel pairs, nearly all in halides, and a like calculation of neutral oxygen vacancies was 0.8 eV off. All those tests but the oxygen vacancies' had VASP's energies for the supercells, and not our DFT code's. The cells weren't relaxed again in our DFT code, which would usually change the energies only slightly."}, "notes": ["Charges from +1 to −1 were calculated, in a supercell of 64 atoms whose images lie 11.2 Å apart. There, at one mean-value k-point, away from Γ, VASP relaxed seven defect structures with PBEsol, and then, with r²SCAN, the best at each charge that the defect held. A relaxation stops, often at its first step in the second functional, once it is predicted to gain under 4 meV more in the first or 8 meV in the second, and that gain is counted. One that runs out of steps may have up to 50 meV left. The size correction (after Kumagai and Oba) uses a static permittivity of 15 to 35 by axis.", "The competing phases have Nd only as trivalent, so a real phase with another valence could raise the defect's least cost.", "Spin–orbit coupling is left out, and could move a level in the 6p shell of Pb by half an eV or more, though hardly one in its 6s shell.", "Only the nearest neighbours are listed, so longer bonds may be left out.", "The remaining notes are on the crystal's structure and ground state.", "Nd is calculated as trivalent, with its 4f electrons held in the core, so their moment and levels are left out. Its PAW file is pslibrary's, regenerated with an added f projector that was set by agreement with VASP.", "The gap in r²SCAN is typically 20 to 30% too narrow, by our tests.", "With spin–orbit coupling a gap in r²SCAN is usually too narrow, so it needn't be nearer the real one than the gap without.", "The ground state's values with spin–orbit coupling are our DFT code's without it, plus the changes that VASP finds in r²SCAN, since our DFT code can't add it with our PAW files that hold 4f electrons in the core."], "caution": "Some of these results are doubtful; see the notes after them.", "values": {"host_band_gap_eV": 2.14, "stable_charges": null, "transition_levels": [{"charges": "+1/0", "above_valence_band_eV": null, "below_conduction_band_eV": null}, {"charges": "0/-1", "above_valence_band_eV": 0.66, "below_conduction_band_eV": 1.48, "kind": "hole localised at the defect"}], "formation_energy_with_fermi_level_at_valence_band_top_eV": {"+1": null, "0": 0.74, "-1": 1.4}, "formation_energy_with_fermi_level_in_mid_gap_eV": 0.33, "growth_for_these_energies": {"favours_the_defect": "most", "chemical_potentials_from_elements_at_0_K_eV": {"Pb": -1.46, "Bi": -2.0}, "in_equilibrium_with": ["O₂ gas at 1000 K and 1 bar", "solid Nd₂O₃ from the Materials Project", "solid Pb₃O₂Br₂ from the Materials Project", "solid Pb₄Nd₂O₇ (structure by analogy)"]}, "unpaired_electrons": {"+1": 0, "0": 1, "-1": 0}}, "structure": {"cell": {"a": 3.945, "c": 9.344}, "sites": [["Nd", "1a", 0, 0, 0], ["Bi", "2h", 0.5, 0.5, 0.272], ["O", "4i", 0, 0.5, 0.1571], ["Br", "1b", 0, 0, 0.5]], "relaxed_in": "r²SCAN", "starting_structure": "a measured one from the Crystallography Open Database"}, "ground_state": {"method": "r²SCAN", "program": "our DFT code", "energy_above_hull_meV_per_atom": 0, "magnetic_order_without_4f_moments": "none"}, "notes_on_the_results": {"notes": ["Aligned by the mean electrostatic potential, HSE06's valence-band top lies 0.41 eV below r²SCAN's, and its conduction-band bottom 0.12 eV above r²SCAN's, whose gap is 1.61 eV with the supercell's settings. These values leave out spin–orbit coupling, which narrows the ground state's gap by 0.17 eV. The 4f electrons of Nd are held in the core, so any band edge, level or trapping that they would bring is left out. Unless it is said below, a deep level stays put while those edges move, so its depth changes by that edge's shift.", "The formation energies and levels are from single points in our DFT code with r²SCAN, at the same k-point, on the structures that VASP relaxed: the perfect cell's and the defect's at charges of +1, 0 and −1, and also as the trapped hole distorts it. The elements' energies are our DFT code's too, as the chemical potentials are. The structures, the spins, the orbitals that decide which states count and the relaxation that follows a capture are VASP's. So are r²SCAN's own gap and band edges above. Our DFT code holds the 4f electrons of Nd in the core too, with an f projector that was set by agreement with VASP.", "The level (+1/0) isn't settled, since if the localised hole comes out too deep, it comes out too near the valence band. At the level (0/−1) the hole is localised on a single Pb (one with 4 O neighbours). Its energy is taken from the orbital that it empties, in the distorted cell with that orbital filled, since r²SCAN would spread it out, and moves with the valence-band top from r²SCAN to HSE06. In our tests holes that spread this far over their neighbours came out 0.2 to 0.3 eV too deep in a cell of the usual size.", "At a charge of −1, it has 4 O at 2.39 Å, where Bi had 4 O at 2.25 Å. At a charge of +1, it has 4 O at 2.22 Å, where Bi had 4 O at 2.25 Å. At a charge of 0 the defect has the localised hole. 30% of its orbital is on one Pb, with 41% in all on four O nearby. The Pb's 4 bonds to O, of 2.39 Å, shorten by 0.11 Å.", "The following capture's numbers are only for information, and aren't settled, since the carrier is loosely trapped, and in GaN such a one's emission came out 0.8 eV too low. At a charge of 0 the defect can capture an electron from the conduction-band bottom, which frees 1.48 eV. The atoms then move, by 2.7 amu^½ Å in mass-weighted distance, and give 0.69 eV to phonons, so the emission peaks at 0.79 eV. Of that relaxation, 0.27 eV is the correction for the cell's size, mostly for the ions' polarisation beyond it. The motion and its forces are only those within the cell. By the forces that set off that motion, the phonons' mean energy is 50 meV, and so the Huang–Rhys factor is 14. That makes the band 0.44 eV wide at half its height in the cold, and 0.51 eV at 300 K. The two states' parabolas cross 0.23 eV up, which is the classical barrier to capture without light. Any error in HSE06's gap passes into these energies.", "This method gives each carrier all of its band edge's move from r²SCAN to HSE06, or none of it, though a carrier may really take a part. Carriers that several atoms near the defect share are given none, which may leave the calculated state too low at a charge of +1. So the energy at a charge of +1 turns on that, and isn't settled. That leaves the list of stable charges and the level (+1/0) unsettled.", "These numbers aren't settled, and are only for information. The charges that came out stable are +1, 0 and −1. With the Fermi level at the valence-band top, the formation energy came out at 0.35 eV at a charge of +1. Counted from the valence-band top, the runs put the level (+1/0) at 0.39 eV.", "Br₂ and O₂ are taken as no richer than at 1000 K and 1 bar, and all else is at 0 K. With the Fermi level less than 0.74 eV below the conduction-band bottom its energy is below zero, so it would form until it had pushed the Fermi level back.", "The remaining notes are on the crystal's structure and ground state.", "The ground state's band edges weren't searched for again with spin–orbit coupling, so its gap with that may be too wide."]}, "run_times": {"this_property": ["Our DFT code, r²SCAN single point, 2 runs (8 atoms): 5 s (64 k-points) and 6 s (256 k-points) on 4 vCPUs (Intel Xeon).", "Our DFT code, HSE06 single point with band energies (8 atoms, 64 k-points, bands at 1 k-point): 20 s on 16 vCPUs (Intel Xeon).", "Our DFT code, r²SCAN single point with band energies (8 atoms, 128 k-points, bands at 4 k-points): 5 s on 4 vCPUs (AMD EPYC).", "Our DFT code, r²SCAN DFPT Γ-point phonons, permittivity and Born charges with their ground state (8 atoms, 100 k-points, 400-point k-mesh for the field's response in a reduced basis, 1,176-point k-mesh for the sum of the electric susceptibility): 61 s on 16 vCPUs (AMD EPYC).", "pydefect, finite-size charge corrections, 14 runs: 2 to 5 s each on 4 vCPUs, summing to 38 s.", "Our DFT code, r²SCAN single point, 5 runs (64 atoms, 1 k-point): from 10 s to 35 s (spin-polarised) on 16 vCPUs (Intel Xeon), summing to 1.7 min.", "Our DFT code, r²SCAN single point with band energies (8 atoms, 128 k-points, bands at 18 k-points): 4 s on 16 vCPUs (Intel Xeon).", "Its runs, timed or not, include those on the perfect crystal, and any on an element, but not those behind its hull of competing phases."]}}